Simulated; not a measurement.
{"formula": "Pr5Ga3", "space_group": "I4/mcm", "property": "Bader charges", "method": {"name": "r²SCAN, with Bader's analysis of the density", "program": "our DFT code", "known_error": "In our tests on ten compounds of lanthanides with 4f in the core, our DFT code's charge on the lanthanide was 0.03 to 0.08 e higher than VASP's, and no other element's differed by more."}, "notes": ["Sites are numbered by element in the order of the structure's list, and are given only where an element's atoms differ by 0.05 e or more.", "A Bader charge is not an oxidation state: in a salt it's usually smaller, and in an alloy it also counts how the atoms share the space.", "Our own script averages the atoms' charges, and gives any maximum of the density on a bond between two like atoms of a non-metal or metalloid to those atoms.", "Electrons between the atoms, as in an electride, count as an atom's unless the density has a maximum there.", "The remaining notes are on the crystal's structure and ground state.", "Pr is calculated as trivalent, with its 4f electrons held in the core, so their moment and levels are left out. Its PAW file is pslibrary's, regenerated with an added f projector that was set by agreement with VASP."], "caution": "The crystal's structure or ground state is in some doubt; see the notes after the results.", "structure": {"cell": {"a": 12.157, "c": 6.17}, "sites": [["Pr", "4b", 0, 0.5, 0.25], ["Pr", "16k", 0.0887, 0.2136, 0], ["Ga", "4a", 0, 0, 0.25], ["Ga", "8h", 0.1582, 0.6582, 0]], "relaxed_in": "r²SCAN", "starting_structure": "a calculated one from the Materials Project"}, "values": {"mean_charges_e": {"Pr": 1.02, "Ga": -1.7}, "charges_of_unlike_sites_e": {"Pr1": 0.64, "Pr2": 1.11, "Ga1": -1.55, "Ga2": -1.77}, "mean_basin_volumes_Å3": {"Pr": 25.9, "Ga": 32.8}}, "ground_state": {"method": "r²SCAN", "program": "our DFT code", "energy_above_hull_meV_per_atom": 19, "magnetic_order_without_4f_moments": "ferromagnetic"}, "notes_on_the_results": {"notes": ["The remaining notes are on the crystal's structure and ground state.", "The crystal lies 19 meV per atom above another structure of this formula, a measured one (COD 1523403) in space group P4/ncc.", "DFT often gives a metal weak moments, outside its 4f shells, that the real one lacks, so this one's may not be real. In the real crystal, ordered 4f spins can induce such weak moments, and set their order."]}, "run_times": {"this_property": ["Our DFT code, r²SCAN single point with Bader charges (16 atoms, 192 k-points, spin-polarised): 64 s on 16 vCPUs (AMD EPYC)."]}}